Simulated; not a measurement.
{"formula": "TaRhPt2", "space_group": "P4/mmm", "property": "electric field gradients and quadrupole couplings", "method": {"name": "r²SCAN", "program": "dft", "known_error": "These runs use's own PAW data, which differ from the ground state's."}, "notes": ["The gradients are for atoms at rest. Vzz is the tensor's principal value of largest size. A coupling is the size of eQVzz/h, for the isotope's tabulated quadrupole moment Q (Stone, IAEA, INDC(NDS)-0833, 2021).", "Spin–orbit coupling is left out, which can move the gradients at and beside Ta and Pt. In our tests it moved some heavy elements' by next to nothing, and Bi's in Bi₂Se₃ by over half.", "We haven't compared a gradient at Pt with measurement, so the known error doesn't cover it."], "caution": "Some of these results are doubtful; see the notes after them.", "structure": {"cell": {"a": 3.894, "c": 4.008}, "sites": [["Ta", "1a", 0, 0, 0], ["Rh", "1c", 0.5, 0.5, 0], ["Pt", "2e", 0, 0.5, 0.5]], "relaxed_in": "r²SCAN", "starting_structure": "a calculated one from the Alexandria database"}, "values": {"sites": {"Ta": {"Vzz_1e21_V_per_m2": -0.35, "asymmetry": 0.0, "isotope": "181Ta", "quadrupole_coupling_size_MHz": 27.0, "highest_NQR_line_MHz": 5.78}, "Rh": {"Vzz_1e21_V_per_m2": -4.57, "asymmetry": 0.0}, "Pt": {"Vzz_1e21_V_per_m2": -7.8, "asymmetry": 0.56, "Vzz_axis": "at right angles to c"}}}, "ground_state": {"method": "r²SCAN", "program": "dft", "energy_above_hull_meV_per_atom": 28, "magnetic_order": "none"}, "notes_on_the_results": {"notes": ["By Löwdin's projections in the DFT code, Pt's d orbitals hold 8.91 electrons, and dxy + dx²−y² − (dxz + dyz)/2 − dz² is −0.06, with z along the axis of Vzz. These counts move charge from anions to cations, so they compare only between sites with like neighbours, and to about 0.03 electron. A positive imbalance makes Vzz more positive, but uneven p orbitals, which aren't counted, often outweigh it.", "The gradient at Pt is what is left of large parts that cancel.", "At Ta and Rh, a coarser mesh of k-points may change the gradient by up to a quarter, or by 0.04 × 10²¹ V/m² where it is small.", "The remaining notes are on the crystal's structure and ground state.", "The crystal lies 28 meV per atom above another structure of this formula, one from our own calculations in space group Cmcm."]}, "run_times": {"this_property": ["r²SCAN single point with electric field gradients (4 atoms, 16,000 k-points): 2.8 min on 4 vCPUs (Intel Xeon).", "r²SCAN single point with electric field gradients on a coarser k-mesh as a check (4 atoms, 6,300 k-points): 26 s on 4 vCPUs (Intel Xeon).", "r²SCAN single point (4 atoms, 3,528 k-points): 34 s on 4 vCPUs (Intel Xeon).", "Together these used 15 vCPU-minutes."]}}